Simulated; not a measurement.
{"material": "amorphous SiO₂/largely crystalline HfO₂ with an oxide layer of 75% Zr and 25% Nd", "family": "dipole layers between amorphous silica and largely crystalline hafnia", "design": {"dopant": "Zr", "codopant": "Nd", "share": 25}, "added_cations_1e14_per_cm2": {"Nd": 1.81, "Zr": 5.44}, "method": "Learned potentials made this structure. NEP89 quenched the two films, and PET-MAD relaxed them, and then, with every mass set to 25 u, melted the middle of the stack at 5000 K, held it at 3200 K for 4.5 ps, cooled it to 1400 K in 9 ps and then to 100 K, and relaxed it. r²SCAN in our DFT code at 500 eV (PAW, Γ point, dipole correction) then relaxed it for up to 12 steps, towards 0.12 eV/Å. Atoms tagged 0 stayed where the potentials put them, and those tagged 2 moved as one body. The undoped stacks' and crystalline oxides' values were calculated beforehand in our DFT code, with the same PAW files. A threshold shift is the vacuum step of a blank, which is the same stack with a layer of HfO₂, less this stack's. The learned potential is poor for open 4f shells, so it melted La in place of Nd, and only the DFT relaxation tells the two apart. There Nd is trivalent, with its 4f electrons held in the core, so their levels are left out of the gap.", "check_against_measurements": "This method missed its check: for six elements, differences between mean shifts were 0.32 V off, where 0.25 was allowed and predicting no change gives 0.44. That supports a large change's direction, and not its size. The other quantities are unchecked. No measured shift was compared for Nd. No measured shift was compared for Zr.", "limits": "There is no silicon channel, gate metal or fixed charge, and the layer was put at the interface by hand. The potentials have no explicit long-range electrostatics. PET-MAD's energies favour large dipoles more than r²SCAN's do, so it probably exaggerates differences between layers. The slab's free faces can set its gap. The melt's height is fixed by an assumed volume for each oxide, which the added thickness mostly repeats.", "note": "This is one small glass. Its step scatters from glass to glass by 0.6 to 1.2 V, depending on the layer, so only the mean of many is a prediction. A state's shares are as our DFT code divides it among the atoms, and another division would give other shares.", "caution": "Some of these results are doubtful; see the notes after them.", "zero_of_the_shifts": "The blank only adds HfO₂ to HfO₂, which should shift nothing, yet its vacuum step lies 0.26 ± 0.05 V from that of the stack with no layer, for an unknown cause. So the zero of these shifts is unsure by about that much, and those from the blank were mostly more negative than the measured ones. This layer's mean shift is negative from the blank and positive from the stack with no layer, so the calculation doesn't show which way it moves a threshold.", "threshold_shift_of_all_cells_V": {"mean": -0.208, "standard_error": 0.073, "cells": 128, "mean_from_the_stack_with_no_layer": 0.056}, "r2SCAN": {"vacuum_step_hafnia_less_silica_eV": -1.855, "slab_gap_eV": 4.094, "highest_filled_state_shares": {"Si": 0.0, "O": 0.95, "Hf": 0.04, "Zr": 0.01, "Nd": 0.0}, "lowest_empty_state_shares": {"Si": 0.01, "O": 0.33, "Hf": 0.06, "Zr": 0.55, "Nd": 0.05}, "threshold_shift_V": -0.167, "largest_force_left_eV_per_angstrom": 1.148, "dopants": {"Nd": {"effective_coordination_number": 4.8, "oxygen_bond_angstrom": 2.393, "share_of_its_oxygens_on_Si": 0.7, "share_of_its_oxygens_on_Hf": 0.0}, "Zr": {"effective_coordination_number": 5.61, "oxygen_bond_angstrom": 2.092, "share_of_its_oxygens_on_Si": 0.38, "share_of_its_oxygens_on_Hf": 0.54}}, "Si_O_Si_bridges": 41, "oxygens_on_one_Si": 14, "O_O_bonds": 0}, "structure_from_the_learned_potentials": {"cell_angstrom": [10.5, 10.5, 29.0], "elements": "Si O Si O Si O Si Si O O O Si O Si O O O Si O O O O Si O Si O O O O Si O O O O O O Si Si Si Si Si O O O O O Si O O O O O O O O O Si O O O Si Si O O O Si O Si O O Si Si O O Hf Hf O O Hf O Hf O O O O Hf Hf O Hf O Hf O O Hf O O O O O Hf O Hf O O O O Hf O O O O Hf O O Hf O O Hf Hf O O Hf O Hf Hf O Hf O O O Hf O O O Hf O O O O O O Hf Hf O Zr Zr O Zr O O O O Zr O O Zr O O O Nd O O Nd O O Zr O", "tags": "01010000111111011111110110011001001011101000011110000010000101001101001012122112212112211222111221112121111122121111221112221212122122122212122211111111111111111111111", "positions_angstrom": [[3.743, 9.258, 7.167], [4.412, 3.209, 11.146], [0.996, 9.025, 6.325], [2.741, 1.691, 9.809], [5.669, 6.847, 7.333], [3.729, 0.395, 7.38], [1.188, 6.043, 6.006], [9.689, 3.949, 5.774], [3.219, 2.01, 14.577], [4.548, 8.354, 12.744], [10.186, 1.99, 12.796], [8.698, 1.056, 9.254], [1.599, 7.107, 9.936], [1.815, 5.434, 10.256], [6.398, 7.084, 8.758], [6.766, 9.554, 11.627], [6.251, 1.793, 16.311], [4.151, 7.839, 14.223], [0.346, 4.791, 9.852], [8.781, 10.102, 9.944], [8.549, 4.07, 12.19], [2.121, 5.389, 11.829], [3.985, 4.706, 6.127], [9.41, 9.144, 12.402], [2.762, 0.487, 10.9], [5.349, 4.508, 5.202], [6.988, 3.467, 7.035], [8.71, 2.06, 10.559], [4.28, 10.426, 11.195], [10.188, 5.199, 8.44], [9.614, 4.097, 7.402], [7.652, 6.203, 13.49], [8.946, 6.193, 8.725], [3.477, 3.138, 6.366], [9.181, 3.99, 15.255], [4.702, 2.614, 8.447], [7.342, 5.113, 12.256], [8.319, 9.2, 11.23], [3.719, 3.031, 9.714], [4.295, 1.884, 7.063], [8.794, 2.449, 12.154], [2.595, 9.152, 6.018], [4.532, 5.652, 7.378], [8.241, 4.316, 5.069], [0.747, 9.041, 7.936], [2.869, 4.444, 9.443], [0.138, 4.64, 15.027], [8.273, 7.707, 10.623], [6.525, 4.78, 15.758], [8.18, 1.117, 6.031], [0.695, 7.567, 5.659], [9.844, 1.242, 8.04], [0.072, 10.287, 5.837], [0.232, 5.026, 5.188], [1.788, 9.717, 10.414], [2.716, 5.594, 5.602], [6.854, 4.629, 5.884], [5.634, 1.477, 6.25], [7.288, 1.22, 8.442], [7.041, 5.538, 10.737], [9.772, 1.103, 6.389], [6.385, 5.697, 14.423], [5.046, 8.304, 6.83], [3.22, 8.6, 8.56], [5.919, 4.688, 13.14], [7.668, 6.608, 9.65], [6.85, 6.189, 6.394], [1.749, 8.586, 9.21], [0.929, 5.877, 7.617], [10.278, 2.436, 5.59], [5.304, 9.777, 12.275], [7.044, 1.832, 6.946], [7.876, 1.156, 18.281], [3.058, 3.036, 21.918], [5.751, 1.568, 18.529], [1.81, 6.528, 23.504], [5.913, 4.783, 23.928], [6.758, 1.383, 20.331], [3.189, 9.862, 19.589], [0.663, 4.779, 23.931], [1.81, 3.03, 23.504], [1.426, 10.313, 18.396], [8.308, 3.03, 21.919], [9.494, 8.292, 20.294], [4.326, 3.124, 18.092], [9.722, 8.278, 22.4], [7.06, 3.031, 23.505], [1.796, 8.303, 20.051], [3.019, 3.269, 19.809], [0.665, 8.279, 23.925], [4.472, 8.282, 22.4], [5.587, 10.032, 22.115], [6.185, 9.095, 16.622], [5.518, 4.814, 17.562], [1.225, 1.278, 16.269], [0.665, 1.281, 23.927], [8.307, 6.534, 21.918], [6.635, 6.304, 18.421], [9.193, 4.75, 20.174], [5.488, 8.195, 18.264], [3.106, 4.784, 23.877], [8.198, 6.706, 19.749], [0.336, 6.527, 22.115], [1.133, 8.148, 16.609], [4.33, 8.111, 20.218], [1.605, 4.776, 20.186], [8.092, 10.187, 19.795], [9.433, 9.732, 18.206], [0.338, 3.031, 22.114], [3.056, 10.03, 21.917], [3.456, 8.79, 17.829], [9.722, 4.779, 22.401], [4.236, 4.844, 20.223], [3.603, 4.623, 16.087], [10.056, 1.104, 17.648], [7.063, 8.434, 19.622], [8.357, 1.284, 23.876], [1.809, 10.029, 23.502], [0.371, 8.3, 18.611], [9.63, 6.566, 18.381], [1.739, 3.13, 18.243], [9.723, 1.281, 22.401], [5.914, 1.281, 23.93], [7.058, 6.532, 23.503], [8.252, 2.809, 19.783], [3.107, 8.281, 23.875], [2.974, 6.538, 19.857], [3.106, 1.283, 23.87], [2.814, 6.946, 14.435], [8.354, 4.782, 23.873], [4.472, 4.782, 22.401], [1.624, 6.418, 18.363], [8.358, 8.281, 23.877], [8.306, 10.032, 21.919], [0.275, 4.741, 18.634], [5.586, 3.031, 22.116], [3.057, 6.531, 21.918], [5.915, 8.284, 23.927], [3.801, 1.372, 20.076], [0.334, 10.03, 22.115], [6.71, 3.574, 18.68], [4.474, 1.281, 22.399], [7.06, 10.031, 23.506], [5.586, 6.533, 22.113], [2.862, 2.684, 16.456], [2.21, 9.861, 16.371], [3.855, 9.109, 15.201], [1.179, 1.36, 13.956], [7.697, 1.987, 13.302], [1.244, 3.519, 14.548], [1.304, 9.88, 14.432], [4.148, 6.371, 17.918], [5.34, 0.068, 15.622], [9.191, 1.173, 15.858], [5.368, 6.894, 14.792], [7.92, 2.469, 15.216], [5.534, 0.086, 13.659], [2.22, 1.127, 12.275], [9.539, 1.212, 20.26], [0.643, 7.864, 13.125], [9.644, 3.05, 18.234], [0.135, 6.018, 14.216], [3.456, 3.872, 13.021], [5.269, 10.162, 18.924], [3.823, 0.823, 16.886], [2.451, 6.34, 16.481], [0.795, 5.041, 16.527]]}, "structure_after_r2SCAN": {"cell_angstrom": [10.5, 10.5, 29.0], "elements": "Si O Si O Si O Si Si O O O Si O Si O O O Si O O O O Si O Si O O O O Si O O O O O O Si Si Si Si Si O O O O O Si O O O O O O O O O Si O O O Si Si O O O Si O Si O O Si Si O O Hf Hf O O Hf O Hf O O O O Hf Hf O Hf O Hf O O Hf O O O O O Hf O Hf O O O O Hf O O O O Hf O O Hf O O Hf Hf O O Hf O Hf Hf O Hf O O O Hf O O O Hf O O O O O O Hf Hf O Zr Zr O Zr O O O O Zr O O Zr O O O Nd O O Nd O O Zr O", "tags": "01010000111111011111110110011001001011101000011110000010000101001101001012122112212112211222111221112121111122121111221112221212122122122212122211111111111111111111111", "positions_angstrom": [[3.743, 9.258, 7.167], [4.475, 3.27, 11.016], [0.996, 9.025, 6.325], [2.652, 1.816, 9.677], [5.669, 6.847, 7.333], [3.729, 0.395, 7.38], [1.188, 6.043, 6.006], [9.689, 3.949, 5.774], [3.79, 2.017, 14.318], [4.94, 8.482, 12.26], [10.248, 1.772, 12.518], [8.696, 0.919, 9.21], [1.54, 7.191, 9.979], [1.811, 5.494, 10.229], [6.398, 7.084, 8.758], [7.026, 9.774, 11.22], [6.34, 2.213, 15.904], [4.552, 8.094, 13.779], [0.349, 4.829, 9.865], [8.982, 9.867, 9.602], [8.546, 3.845, 12.008], [2.141, 5.525, 11.793], [3.985, 4.706, 6.127], [9.684, 9.076, 12.083], [2.86, 0.553, 10.675], [5.349, 4.508, 5.202], [6.988, 3.467, 7.035], [8.538, 1.696, 10.641], [4.393, 10.456, 10.63], [10.188, 5.199, 8.44], [9.614, 4.097, 7.402], [7.931, 6.146, 13.148], [8.946, 6.193, 8.725], [3.477, 3.138, 6.366], [9.506, 4.138, 14.793], [4.702, 2.614, 8.447], [7.444, 4.979, 12.052], [8.513, 9.124, 10.985], [3.698, 3.104, 9.643], [4.295, 1.884, 7.063], [8.75, 2.235, 12.18], [2.595, 9.152, 6.018], [4.532, 5.652, 7.378], [8.241, 4.316, 5.069], [0.747, 9.041, 7.936], [2.867, 4.538, 9.4], [0.54, 4.507, 14.691], [8.183, 7.573, 10.695], [6.847, 5.058, 15.51], [8.18, 1.117, 6.031], [0.695, 7.567, 5.659], [9.844, 1.242, 8.04], [0.072, 10.287, 5.837], [0.232, 5.026, 5.188], [1.815, 9.777, 10.37], [2.716, 5.594, 5.602], [6.854, 4.629, 5.884], [5.634, 1.477, 6.25], [7.288, 1.22, 8.442], [7.071, 5.334, 10.536], [9.772, 1.103, 6.389], [6.652, 5.877, 14.148], [5.046, 8.304, 6.83], [3.22, 8.6, 8.56], [6.022, 4.812, 12.984], [7.652, 6.546, 9.616], [6.85, 6.189, 6.394], [1.744, 8.631, 9.189], [0.929, 5.877, 7.617], [10.278, 2.436, 5.59], [5.507, 9.949, 11.71], [7.044, 1.832, 6.946], [8.032, 1.382, 17.565], [3.35, 3.155, 21.284], [5.87, 1.682, 17.928], [2.101, 6.646, 22.87], [6.204, 4.901, 23.294], [7.102, 1.461, 19.73], [3.532, 9.987, 19.045], [0.955, 4.897, 23.296], [2.102, 3.149, 22.87], [1.767, 10.39, 17.908], [8.599, 3.148, 21.284], [9.788, 8.368, 19.679], [4.396, 3.36, 17.568], [10.013, 8.397, 21.766], [7.351, 3.149, 22.871], [2.095, 8.373, 19.432], [3.207, 3.347, 19.272], [0.957, 8.397, 23.29], [4.764, 8.401, 21.766], [5.878, 10.15, 21.48], [6.334, 9.708, 16.01], [5.678, 5.01, 17.15], [1.673, 1.311, 15.773], [0.957, 1.399, 23.293], [8.598, 6.652, 21.284], [6.828, 6.477, 17.93], [9.433, 4.863, 19.58], [5.799, 8.486, 17.511], [3.398, 4.902, 23.242], [8.442, 6.853, 19.123], [0.627, 6.645, 21.48], [1.456, 8.277, 16.101], [4.636, 8.21, 19.601], [1.863, 4.899, 19.564], [8.344, 10.381, 19.119], [9.803, 9.962, 17.671], [0.629, 3.149, 21.48], [3.348, 10.148, 21.282], [3.794, 8.952, 17.273], [10.014, 4.897, 21.767], [4.495, 4.979, 19.592], [3.815, 4.744, 15.37], [10.69, 1.307, 17.375], [7.45, 8.622, 18.805], [8.648, 1.402, 23.242], [2.1, 10.147, 22.867], [0.647, 8.423, 18.05], [9.86, 6.639, 17.742], [1.763, 2.737, 18.009], [10.014, 1.4, 21.766], [6.206, 1.399, 23.296], [7.35, 6.65, 22.869], [8.421, 2.953, 19.156], [3.399, 8.399, 23.241], [3.276, 6.666, 19.17], [3.398, 1.401, 23.235], [3.229, 7.184, 13.932], [8.645, 4.9, 23.239], [4.764, 4.9, 21.767], [1.816, 6.468, 17.711], [8.649, 8.4, 23.242], [8.598, 10.151, 21.285], [0.47, 4.857, 18.126], [5.878, 3.15, 21.482], [3.349, 6.65, 21.284], [6.207, 8.402, 23.293], [4.17, 1.513, 19.545], [0.625, 10.148, 21.48], [6.802, 3.705, 18.268], [4.766, 1.399, 21.764], [7.352, 10.15, 22.871], [5.878, 6.651, 21.479], [3.102, 2.83, 16.001], [2.597, 9.926, 15.886], [4.19, 9.434, 14.618], [1.252, 1.283, 13.617], [7.895, 1.978, 13.575], [1.526, 3.421, 13.967], [1.547, 9.813, 13.97], [4.341, 6.538, 17.272], [5.46, 0.68, 14.869], [9.848, 1.303, 15.493], [5.772, 7.202, 14.438], [8.401, 2.563, 15.479], [5.614, 0.461, 12.932], [2.526, 1.156, 12.12], [9.869, 1.407, 19.555], [0.983, 7.912, 12.777], [9.716, 3.253, 17.496], [0.952, 6.047, 14.373], [3.668, 4.033, 12.882], [5.575, 10.26, 18.508], [4.146, 1.005, 16.622], [2.479, 6.347, 15.759], [1.312, 4.511, 16.178]]}, "notes_on_the_results": {"known_limit": "Where our DFT code holds a lanthanide's 4f shell in the core, it uses pslibrary's PAW files with an added f projector. That projector was set by agreement with VASP, so a repeat in VASP isn't wholly independent. "}, "run_times": ["melt and quench of 2 cells with the learned potential PET-MAD, 64 runs (167 atoms): 2,151 to 5,577 s each on 4 vCPUs (AMD EPYC, Intel Xeon).", "r²SCAN relaxation in our DFT code, 128 runs (167 atoms): 138 to 775 s each on 16 vCPUs (AMD EPYC, Intel Xeon).", "HSE06 single point in our DFT code, 4 runs (167 atoms): 468 to 963 s each on 16 vCPUs (AMD EPYC, Intel Xeon)."]}